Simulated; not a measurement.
{"formula": "LaNb3O9", "space_group": "P2_1/m", "property": "surface energy and band edges", "of": {"face": "(1 0 -2)", "termination": "2 O, with 2 O at 0.27 Å and LaO at 0.84 Å beneath it as cut"}, "method": {"name": "r²SCAN on a slab, with HSE06 for the band edges that are marked so", "program": "dft", "known_error": "In our tests on ten faces, ionisation energies were on average 0.4 eV off in HSE06 and 0.8 in r²SCAN, and up to 1.1 and 1.7 too low (MgO), and seven faces' affinities 0.3 and 0.4 eV off on average, and up to 0.9 and 1.2; the surface energy is untested."}, "notes": ["The band edges are the crystal's own, and leave out the face's states in the gap.", "The cut breaks 7.8 Nb–O (2.00 to 2.01 Å) and 2.0 La–O (2.53 Å) bonds per nm², for the two new faces together.", "The slab is bare and stoichiometric. A learned potential (PET-OMat) chose its cut and starting positions, from which r²SCAN relaxed it, with its middle held. A reconstruction may have been missed.", "The remaining notes are on the crystal's structure and ground state.", "In a wide-gap oxide of Ti, V, Nb, Ta, Mo or W, the gap in r²SCAN is typically 0 to 15% below the measured edge of absorption, by our tests."], "caution": "Some of these results are doubtful; see the notes after them.", "values": {"surface_energy_J_per_m2": 0.75, "ionisation_energy_eV": 7.65, "electron_affinity_eV": 4.57, "ionisation_energy_hse06_eV": 8.41, "electron_affinity_hse06_eV": 4.38, "gap_at_face_eV": 2.25, "filled_surface_states_above_valence_top_eV": 0.83, "tensile_surface_stress_averaged_over_directions_N_per_m": 1.7, "outer_atoms_move_out_from_slab_middle_A": {"O": -0.08}}, "structure": {"cell": {"a": 5.479, "b": 7.592, "c": 8.216, "beta": 91.99}, "sites": [["La", "2e", 0.033, 0.25, 0.4358], ["Nb", "2a", 0, 0, 0], ["Nb", "4f", 0.4774, 0.0079, 0.7014], ["O", "2e", 0.08, 0.25, 0.9868], ["O", "2e", 0.3599, 0.25, 0.6636], ["O", "2e", 0.4487, 0.25, 0.3105], ["O", "4f", 0.157, 0.5511, 0.7879], ["O", "4f", 0.2692, 0.5357, 0.4658], ["O", "4f", 0.3156, 0.5468, 0.1219]], "relaxed_in": "r²SCAN", "starting_structure": "a calculated one from the Alexandria database", "slab": {"atoms": 156, "thickness_A": 20.0, "surface_cell": {"a": 7.59, "b": 13.47, "gamma": 90.0}}}, "ground_state": {"method": "r²SCAN", "program": "dft", "energy_above_hull_meV_per_atom": 0, "magnetic_order": "none"}, "notes_on_the_results": {"notes": ["The surface energy isn't converged with thickness: a thinner slab gives 0.81 J/m².", "Relaxed in a learned potential, the crystal itself gains a little by distorting, which may have lowered this surface energy by up to 0.03 J/m²."]}, "run_times": {"this_property": ["The learned potential PET-OMat, first guess at the structure, which DFT may not use (26 atoms): 7 s on 4 vCPUs (AMD EPYC).", "The learned potential PET-OMat, screening and relaxations of candidate slabs, 4 runs: from 1.7 min (at most 128 atoms, 1 face) to 9.5 min (at most 128 atoms, 13 faces) on 16 vCPUs (Intel Xeon), summing to 17 min.", "r²SCAN relaxation in a fixed cell, 8 runs (cell with vacuum): from 26 s (52 atoms, 9 k-points, 8 steps) to 2.1 min (156 atoms, 6 k-points, 10 steps) on 16 vCPUs (AMD EPYC), summing to 9.8 min.", "r²SCAN single point, 11 runs (cell with vacuum): from 18 s (52 atoms, 12 k-points) to 84 s (156 atoms, 6 k-points) on 16 vCPUs (AMD EPYC), summing to 6.6 min.", "r²SCAN single point, 4 runs: from 18 s (26 atoms, 36 k-points) to 43 s (52 atoms, 6 k-points, cell with vacuum) on 4 vCPUs (AMD EPYC), summing to 1.8 min.", "r²SCAN single point with band energies, 4 runs (cell with vacuum): from 56 s (78 atoms, 12 k-points, bands at 22 k-points) to 2.6 min (156 atoms, 6 k-points, bands at 14 k-points) on 16 vCPUs (AMD EPYC), summing to 7.1 min.", "r²SCAN single point with band energies, 2 runs (26 atoms, bands at 1 k-point): 13 s (16 k-points) and 15 s (24 k-points) on 4 vCPUs (AMD EPYC).", "HSE06 single point with band energies (26 atoms, 16 k-points, bands at 7 k-points): 39 s on 16 vCPUs (AMD EPYC).", "HSE06 single point, 4 runs (cell with vacuum): from 85 s (52 atoms, 6 k-points) to 1.9 min (78 atoms, 4 k-points) on 16 vCPUs (AMD EPYC), summing to 6.8 min.", "Together these used 13 vCPU-hours.", "These runs were for 4 cuts of its faces together."]}}